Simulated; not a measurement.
{"step": "As• + NH₃ → As–NH₂ + H", "site": "a dangling bond on As, backed by one As, one Ga and one In", "place": "1.3 Å into the In₀.₅Ga₀.₅As from interface 1, the upper As-terminated (001) face of In₀.₅Ga₀.₅As under Al₂O₃", "stack": "Al₂O₃ on As-terminated In₀.₅Ga₀.₅As(001)", "series": ["a molecule that passivates one dangling bond and frees an H atom (at H105, a dangling bond on As, backed by one As, one Ga and one In) in a stack of Al₂O₃ on As-terminated In₀.₅Ga₀.₅As(001), by the molecule", "the step X• + NH₃ → X–NH₂ + H (X is the site's own atom), at the dangling bonds in a stack of Al₂O₃ on As-terminated In₀.₅Ga₀.₅As(001)"], "model": "The clean cell has 247 atoms and is 11.8 × 11.7 Å in the plane. It repeats 20 Å of In₀.₅Ga₀.₅As and 12 Å of amorphous Al₂O₃, with no vacuum. The cell is a periodic stack of 20 Å of In₀.₅Ga₀.₅As(001), at its own r²SCAN lattice in the plane, and 12 Å of amorphous Al₂O₃, of about 3.2 g/cm³. The alloy is ordered, with In and Ga in alternate planes that are normal to the interface. The channel's two faces have 13 As–Al and 4 As–H bonds, and 4 As–As between their own atoms. The film has just enough oxygen to close every shell. The learned potentials NEP89 and PET-MAD melted the film and cooled it over about 110 ps, with restraints that kept the faces' chosen bonds, the layers and a small dipole, and kept it from crystallising. It was chosen from several such quenches for a clean gap and a weak field in the channel, in r²SCAN. r²SCAN made and undid 12 defects in it, to let it settle, and relaxed its atoms and its period. A real interface has many local structures, and this is only one model. Its faces' As was allowed to bond to the film's metal but not to O, which sets a large dipole. Seven As atoms there are threefold. In HSE06 the film's bands, and probably its defects' levels with them, lie 1.7 eV lower against the channel than on a cation-terminated (001) face, and the barrier for electrons is 1.1 eV in place of 2.8. Measured barriers are nearer the latter.", "method": "Plane-wave PAW DFT in our DFT code, with waves that fade out about a cutoff of 510 eV and end at 561, the one k-point (¼, ¼, ¼) and 0.01 eV of Gaussian smearing. A model of springs sketched routes for this step, with its possible partners and the sides from which they meet. A learned potential followed those, and proposed 3 routes. The meta-GGA r²SCAN took a single point at each one's top, and relaxed the ends of each, with all atoms free in a fixed lattice. It ran a climbing-image nudged elastic band of five inner images on 2 of them, and the one with about the lowest top is given, with a preference for the named bonds and for low ends. The screened hybrid HSE06 then relaxed that route's ends and band again. The values in the double range-separated hybrid HISS and the long-range corrected hybrid LC-ωPBE are single points on HSE06's structures. The values in r²SCAN+rVV10 and the GGA RPBE are single points on r²SCAN's structures. The periodic images of each stage's fitted dipole are removed by this study's own model of layered dielectrics. Every functional's start, top and end were solved with a search for lower electronic states. This is one step at one site of one model, and another mechanism can be lower. The energies have no vibrations, tunnelling or temperature.", "known_errors": "Against 10 measured activation energies of H₂'s reaction with dangling bonds and of the H's loss, with zero-point terms, HSE06 was 0.35 eV off on average (16% of their size). That missed our marks, but beat predicting no change between like cases. The others' mean misses were: HISS 0.36 eV (17%), r²SCAN 0.39 eV (18%). At the Si and Ge of a channel, its barriers counted from H₂ in the gas were on average 0.33 eV too low (21%), and its energies to free an H atom 0.48 eV too high (18%). Some of the measured barriers count from H₂ dissolved in the oxide, which could move that first error by 0.1 eV (6%) either way. Those are all in Si, SiGe, SiC or SiO₂, and no other material's, passivant's or step's energy was checked. In 162 cases drawn at random, a wider search from another seed found a top over 0.1 eV lower in r²SCAN for 11, by up to 1.05 eV (65% of its barrier). In 124 cases, VASP's r²SCAN barrier on the same structures differed by 0.01 eV on average (0.9%). A site alone was relaxed once from the clean stack's structure, with no search for lower forms. ", "notes": ["In HSE06 the molecule starts bonded to Al113, so the barrier from the start includes freeing it from there.", "In HSE06 and r²SCAN the H that is given off ends bonded to As99, and not as a free atom.", "In HSE06 and r²SCAN the program warned that an end may lie above its minimum, which would make the barrier from it too low.", "In HSE06 and r²SCAN an atom over 5 Å away moves by over 0.4 Å between the ends, so the energies may include a change in the stack itself.", "In HSE06 the path passes a well of at least 2.89 eV, so it is more than one step, and only one of its tops was climbed.", "In HSE06 the path dips at least 2.79 eV under its end on that side of the top, so the barrier from that dip is higher.", "In r²SCAN the path passes a well of at least 2.82 eV, so it is more than one step, and only one of its tops was climbed.", "In r²SCAN the path dips at least 2.77 eV under its end on that side of the top, so the barrier from that dip is higher."], "conventions": "The reaction energy is the end's less the start's. Each is this route's own local minimum, with the reactants or the products side by side, and their lowest form can lie well under it. Atoms keep their numbers in the clean stack, but for added ones and the site's own H, which follow those, and z runs across the layers. Each near atom is given in one periodic image, so a bond may cross the cell's edge. An IAO charge is an atom's charge in our DFT code's intrinsic atomic orbitals.", "bonds_in_HSE06": {"broken": ["As97–Al162", "Al113–N248", "O137–Al138", "Al189–O222", "N248–H251"], "formed": ["As99–N248", "As99–H251"]}, "reverse_barrier_eV": {"HSE06": 0.66, "HISS": 0.6, "LC-ωPBE": 0.54, "r²SCAN": 0.61, "r²SCAN+rVV10": 0.6, "RPBE": 0.71}, "agreement_of_the_functionals": {"spread_of_the_barrier": "0.42 eV, or 13% of HSE06's barrier", "all_give_the_reaction_energy_one_sign": true}, "paths": {"HSE06": {"distance_along_it_angstrom": [0.0, 2.85, 5.65, 8.52, 10.81, 13.47, 16.1], "uncorrected_energy_eV": [0.0, 0.9, 3.13, -0.3, -0.32, 2.57, 2.47], "lengths_angstrom": {"As97–Al162": [2.72, 4.14, 4.39, 3.74, 3.79, 4.44, 4.38], "As99–N248": [3.61, 3.41, 2.8, 4.05, 4.04, 3.08, 1.9], "As99–H251": [3.73, 2.82, 1.57, 1.52, 1.52, 1.52, 1.53], "Al113–N248": [1.96, 2.19, 3.24, 1.95, 1.96, 3.22, 3.42], "O137–Al138": [2.07, 2.47, 2.57, 2.09, 2.05, 2.55, 2.6], "Al189–O222": [2.02, 2.62, 3.15, 1.85, 1.86, 3.05, 3.23], "N248–H251": [1.02, 1.02, 1.68, 3.36, 3.37, 2.62, 2.56]}}, "r²SCAN": {"distance_along_it_angstrom": [0.0, 2.16, 5.55, 8.39, 10.77, 13.58, 16.22], "uncorrected_energy_eV": [0.0, 0.54, 2.99, -0.39, -0.28, 2.42, 2.38], "lengths_angstrom": {"As97–Al162": [2.74, 3.95, 4.38, 3.82, 3.94, 4.43, 4.37], "As99–N248": [3.6, 3.57, 2.82, 4.04, 3.97, 3.1, 1.92], "As99–H251": [3.68, 3.22, 1.57, 1.52, 1.52, 1.52, 1.54], "Al113–N248": [1.96, 2.09, 3.18, 1.96, 1.99, 3.25, 3.43], "O137–Al138": [2.1, 2.45, 2.63, 2.07, 2.02, 2.61, 2.65], "Al189–O222": [2.02, 2.18, 3.15, 1.86, 1.86, 3.06, 3.23], "N248–H251": [1.02, 1.02, 1.71, 3.37, 3.32, 2.58, 2.56]}}}, "hydrogen's_vibrations_in_r²SCAN": {"moving_atoms_with_all_others_held": ["H251"], "harmonic_modes_per_cm": {"start": [1002, 1161, 3348], "top": ["887i", 742, 1716], "end": [448, 769, 1994]}, "zero_point_energy_to_add_eV": {"barrier": {"H": -0.189, "D": -0.134}, "reverse_barrier": {"H": -0.047, "D": -0.033}, "reaction_energy": {"H": -0.143, "D": -0.101}}}, "electrons_in_HSE06": {"gap of In₀.₅Ga₀.₅As, eV": 0.52, "start": {"iao_charges": {"N248": -0.71, "H249": 0.32, "H250": 0.33, "H251": 0.34, "As99": -0.23}, "hirshfeld_spins": {"As104": 0.58}, "localised orbitals over the valence edge of In₀.₅Ga₀.₅As": [{"eV": 0.59, "spin": "down", "filling": 0.0, "largest_shares": {"As104": 0.44, "As99": 0.08}}]}, "top": {"iao_charges": {"N248": -0.63, "H249": 0.27, "H250": 0.27, "H251": 0.04, "As99": 0.09}, "hirshfeld_spins": {"N248": 0.62, "As99": 0.16}, "localised orbitals over the valence edge of In₀.₅Ga₀.₅As": [{"eV": 0.93, "spin": "down", "filling": 0.0, "largest_shares": {"N248": 0.36, "As99": 0.14, "H251": 0.09, "H250": 0.07}}]}, "end": {"iao_charges": {"N248": -0.83, "H249": 0.28, "H250": 0.28, "H251": -0.04, "As99": 0.45}, "hirshfeld_spins": {"In91": 0.27, "As99": 0.11, "N248": 0.08, "As88": 0.07}, "localised orbitals over the valence edge of In₀.₅Ga₀.₅As": [{"eV": 0.27, "spin": "up", "filling": 1.0, "largest_shares": {"In91": 0.22, "As99": 0.1, "As88": 0.06, "As81": 0.06}}]}}, "ends_in_HSE06": {"start": [{"atom": "N248", "bonds_angstrom": {"H251": 1.017, "H250": 1.017, "H249": 1.023, "Al113": 1.96}, "bond_angles_degrees": [105.7, 106.5, 107.2, 107.5, 113.0, 116.2]}, {"atom": "H249", "bonds_angstrom": {"N248": 1.023}}, {"atom": "H250", "bonds_angstrom": {"N248": 1.017}}, {"atom": "H251", "bonds_angstrom": {"N248": 1.017}}, {"atom": "As99", "bonds_angstrom": {"As104": 2.432, "Ga92": 2.558, "In91": 2.656}, "bond_angles_degrees": [97.1, 105.3, 106.9]}], "end": [{"atom": "N248", "bonds_angstrom": {"H249": 1.012, "H250": 1.015, "As99": 1.897}, "bond_angles_degrees": [108.9, 109.2, 110.2]}, {"atom": "H249", "bonds_angstrom": {"N248": 1.012}}, {"atom": "H250", "bonds_angstrom": {"N248": 1.015}}, {"atom": "H251", "bonds_angstrom": {"As99": 1.535}}, {"atom": "As99", "bonds_angstrom": {"H251": 1.535, "N248": 1.897, "As104": 2.513, "Ga92": 2.701, "In91": 2.964}}]}, "near_atoms_in_HSE06_angstrom": {"start": {"H251": [1.5, 2.98, 0.14], "As99": [-0.41, -0.04, -0.96], "N248": [0.83, 2.82, 0.89], "H249": [0.06, 2.28, 0.48], "H250": [1.3, 2.21, 1.56], "As104": [-2.25, 1.51, -1.34], "O170": [1.45, -0.62, 2.57], "Ga92": [1.54, 0.74, -2.43], "Al200": [0.96, -2.31, 2.19], "O229": [-0.77, -1.84, 2.83], "O217": [-1.54, 0.71, 3.07], "O153": [0.26, -3.5, 0.95], "Al185": [-0.13, -0.35, 3.57], "In91": [-1.46, -2.12, -2.22], "As100": [3.56, 1.53, -0.93], "In89": [-1.24, 3.82, -2.31], "Al190": [-0.67, 2.21, 3.81], "O222": [-0.16, 3.81, 3.24], "Al119": [2.98, 0.09, 3.21], "O228": [0.7, 1.22, 4.22], "As97": [0.15, 5.54, -0.91], "As83": [0.29, 2.33, -3.89], "Al162": [-1.22, -4.65, 0.86], "Al113": [0.36, 4.57, 1.63], "O247": [-3.46, 3.08, 0.89], "O232": [3.49, 1.83, 3.18], "O201": [3.26, 3.91, 1.55], "Al117": [4.37, 2.58, 1.74], "O186": [-1.27, 5.27, 1.46], "O214": [1.56, -5.72, 1.98], "Al189": [-1.38, 5.1, 4.22], "O137": [-6.01, -1.45, 5.63], "Al138": [5.55, -3.41, 6.24]}, "top, those over 0.1 Å from the start": {"H251": [0.0, 0.0, 0.0], "As99": [-0.49, -0.13, -1.48], "N248": [0.39, 1.52, 0.6], "H249": [-0.54, 1.53, 1.01], "H250": [1.01, 1.11, 1.3], "As104": [-2.42, 1.37, -1.04], "Ga92": [1.64, 0.77, -2.61], "O229": [-0.79, -1.71, 2.8], "Al185": [-0.11, -0.25, 3.6], "In91": [-1.57, -2.37, -2.34], "As100": [3.46, 1.48, -0.98], "In89": [-1.26, 3.45, -2.24], "Al190": [-0.55, 2.31, 3.61], "O222": [-0.07, 3.57, 2.55], "Al119": [2.98, 0.2, 3.23], "As97": [0.93, 4.27, -1.04], "As83": [0.24, 2.2, -4.05], "Al162": [-1.35, -4.36, 1.05], "Al113": [0.37, 4.68, 1.29], "O247": [-3.42, 3.39, 0.94], "O232": [3.55, 1.92, 3.21], "O201": [3.32, 3.99, 1.52], "Al117": [4.44, 2.72, 1.82], "O186": [-1.2, 5.59, 1.17], "O214": [1.56, -5.6, 1.86], "Al189": [-1.62, 5.48, 4.52], "O137": [-5.96, -1.07, 5.44], "Al138": [5.49, -3.47, 6.29]}, "end, those over 0.1 Å from the start": {"H251": [-0.53, -1.0, 0.04], "As99": [-0.42, 0.09, -1.03], "N248": [0.17, 1.46, 0.14], "H249": [-0.45, 1.5, 0.94], "H250": [1.12, 1.27, 0.46], "As104": [-2.59, 1.35, -0.95], "Ga92": [1.7, 0.66, -2.61], "O229": [-0.79, -1.71, 2.79], "Al185": [-0.1, -0.25, 3.58], "In91": [-1.53, -2.29, -2.39], "As100": [3.48, 1.44, -1.0], "In89": [-1.31, 3.38, -2.15], "Al190": [-0.55, 2.31, 3.58], "O222": [-0.06, 3.53, 2.49], "Al119": [2.96, 0.21, 3.21], "As97": [0.9, 4.29, -1.06], "As83": [0.21, 2.08, -3.95], "Al162": [-1.36, -4.35, 1.05], "Al113": [0.36, 4.69, 1.26], "O247": [-3.43, 3.42, 0.94], "O232": [3.55, 1.93, 3.21], "O201": [3.34, 3.98, 1.5], "Al117": [4.46, 2.72, 1.83], "O186": [-1.2, 5.61, 1.17], "O214": [1.56, -5.61, 1.85], "Al189": [-1.63, 5.49, 4.52], "O137": [-5.96, -1.06, 5.42], "Al138": [5.48, -3.48, 6.29]}}, "other_routes_in_r²SCAN": ["Its top lies 0.34 eV under the given one's, and in it As99–N248 doesn't change as named."], "run_times": ["r²SCAN relaxation in our DFT code (247 atoms): 162 s on 16 vCPUs (AMD EPYC).", "r²SCAN single point with a search for lower states in our DFT code, 2 runs (246 to 247 atoms): 108 to 574 s each on 32 vCPUs (AMD EPYC, Intel Xeon).", "sketches of the reaction's routes from a model of springs: 5 s on 2 vCPUs (AMD EPYC).", "searches for saddles and their ends with a learned potential, and not DFT (250 atoms): 131 s on one shared H100.", "r²SCAN single point in our DFT code, 3 runs (250 atoms): 183 to 392 s each on 16 vCPUs (Intel Xeon).", "r²SCAN relaxation of a reaction's end in our DFT code, 7 runs (246 to 250 atoms): 468 to 847 s each on 16 vCPUs (AMD EPYC, Intel Xeon).", "r²SCAN elastic band in our DFT code, 2 runs (250 atoms): 2,771 to 10,248 s each on 32 vCPUs (AMD EPYC, AMD EPYC 9755).", "r²SCAN relaxation of a reaction's end in our DFT code, 2 runs (250 atoms): 13 to 20 s each on one H100.", "r²SCAN single point with a search for lower states in our DFT code, 3 runs (250 atoms): 18 to 23 s each on one H100.", "HSE06 relaxation in our DFT code (247 atoms): 280 s on 32 vCPUs (AMD EPYC).", "HSE06 single point with a search for lower states in our DFT code (247 atoms): 54 s on one H200.", "HSE06 relaxation of a reaction's end in our DFT code, 3 runs (246 to 250 atoms): 41 to 50 s each on one H100.", "HSE06 elastic band in our DFT code (250 atoms): 849 s on one H100.", "HSE06 single point with a search for lower states in our DFT code, 4 runs (246 to 250 atoms): 59 to 72 s each on one H100.", "HISS single point with a search for lower states in our DFT code, 4 runs (246 to 250 atoms): 69 to 145 s each on one H100.", "HISS single point with a search for lower states in our DFT code (247 atoms): 81 s on one H200.", "RPBE single point with a search for lower states in our DFT code, 3 runs (250 atoms): 18 to 26 s each on one H100.", "RPBE single point with a search for lower states in our DFT code, 2 runs (246 to 247 atoms): 78 to 324 s each on 32 vCPUs (AMD EPYC, Intel Xeon).", "r²SCAN+rVV10 single point with a search for lower states in our DFT code, 3 runs (250 atoms): 19 to 20 s each on one H100.", "r²SCAN+rVV10 single point with a search for lower states in our DFT code, 2 runs (246 to 247 atoms): 88 to 630 s each on 32 vCPUs (AMD EPYC, Intel Xeon).", "LC-ωPBE single point with a search for lower states in our DFT code, 4 runs (246 to 250 atoms): 149 to 204 s each on one H100.", "LC-ωPBE single point with a search for lower states in our DFT code (247 atoms): 117 s on one H200.", "r²SCAN displacements of hydrogen in our DFT code, 3 runs (250 atoms): 728 to 1,119 s each on 16 vCPUs (AMD EPYC, AMD EPYC 9755, Intel Xeon 6975P-C)."]}